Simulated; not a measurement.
{"formula": "CsAl(SeO4)2", "space_group": "P-3", "property": "Bader charges", "method": {"name": "r²SCAN, with Bader's analysis of the density", "program": "our DFT code", "known_error": "In our tests on over 100 crystals, our DFT code's and VASP's mean charges of an element differed by 0.01 e in the median, and by about 0.3 e at most, in perchlorates, where our DFT code's match a calculation with all the electrons."}, "notes": ["Sites are numbered by element in the order of the structure's list, and are given only where an element's atoms differ by 0.05 e or more.", "A Bader charge is not an oxidation state: in a salt it's usually smaller, and in an alloy it also counts how the atoms share the space.", "Our own script averages the atoms' charges, and gives any maximum of the density on a bond between two like atoms of a non-metal or metalloid to those atoms.", "The remaining notes are on the crystal's structure and ground state.", "The gap in r²SCAN is typically 20 to 30% too narrow, by our tests."], "structure": {"cell": {"a": 4.942, "c": 9.059}, "sites": [["Cs", "1a", 0, 0, 0], ["Al", "1b", 0, 0, 0.5], ["Se", "2d", "1/3", "2/3", 0.3186], ["O", "2d", "1/3", "2/3", 0.14], ["O", "6g", 0.0435, 0.3285, 0.3763]], "relaxed_in": "r²SCAN", "starting_structure": "a calculated one, made by putting other elements into a structure from the Materials Project or the Crystallography Open Database and relaxing it with the learned potential PET-OMat"}, "values": {"mean_charges_e": {"Cs": 0.92, "Al": 2.62, "Se": 3.05, "O": -1.2}, "charges_of_unlike_sites_e": {"O1": -1.13, "O2": -1.23}, "mean_basin_volumes_Å3": {"Cs": 36.7, "Al": 3.2, "Se": 8.1, "O": 15.9}}, "ground_state": {"method": "r²SCAN", "program": "our DFT code", "energy_above_hull_meV_per_atom": 0, "magnetic_order": "none"}, "notes_on_the_results": {"notes": ["The basins leave out 4% of the cell, where the density is under 0.001 electrons per bohr³."]}, "run_times": {"this_property": ["Our DFT code, r²SCAN single point with Bader charges (12 atoms, 243 k-points): 21 s on 4 vCPUs (Intel Xeon)."]}}